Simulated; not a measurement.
{"formula": "La2MgGaN", "space_group": "P4/mmm", "property": "relaxed structure and formation energy", "method": {"name": "r²SCAN", "program": "dft", "known_error": "On compounds other than oxides and halides in our tests, it missed measured formation enthalpies by 0.06 eV per atom and volumes by 1.6% on average. Its competing phases and elements may have used any of our builds. Put on one zero, their energies agreed within 0.13 meV per atom in nine of ten, but about one magnetic run in fifty ended in another state."}, "notes": ["A learned potential took the relaxation's first steps, and DFT finished it. No distortion of lower symmetry was looked for, except any that an order of spins or orbitals brings, so the crystal may be unstable against one.", "The hull is built from a list of measured and predicted phases of these elements, in the same method. Most of those were relaxed by a learned potential and then loosely by DFT, which in a few left the potential's cell as it was.", "The states at the Fermi level are averaged over about 0.1 eV.", "Our list of phases has no other structure of this formula, so none was compared."], "structure": {"cell": {"a": 5.13, "c": 4.326}, "sites": [["La", "2e", 0, 0.5, 0.5], ["Mg", "1a", 0, 0, 0], ["Ga", "1c", 0.5, 0.5, 0], ["N", "1b", 0, 0, 0.5]], "relaxed_in": "r²SCAN", "before_relaxation": {"source": "a calculated one from the Alexandria database", "space_group": "P4/mmm", "cell": {"a": 5.129, "c": 4.344}, "sites": [["La", "2e", 0, 0.5, 0.5], ["Mg", "1a", 0, 0, 0], ["Ga", "1c", 0.5, 0.5, 0], ["N", "1b", 0, 0, 0.5]]}}, "values": {"formation_energy_eV_per_atom": -0.843, "energy_above_hull_meV_per_atom": 98, "cohesive_energy_eV_per_atom": 4.28, "band_gap_eV": 0.0, "states_at_fermi_level_per_eV_per_atom": 0.27, "unenhanced_sommerfeld_coefficient_mJ_per_K2_per_mol_of_atoms": 0.63, "density_g_per_cm3": 5.63, "volume_Å3_per_atom": 22.77, "magnetic_order": "none", "dimensions_of_bonding": 3, "is_polar": false, "nearest_neighbours_Å": {"Mg–N": 2.16, "La–N": 2.57, "La–Ga": 3.36}, "neighbours": {"La": "2 N at 2.57 Å (180° apart), 4 Mg at 3.36 Å, 4 Ga at 3.36 Å and 4 La at 3.63 Å", "Mg": "2 N at 2.16 Å (180° apart) and 8 La at 3.36 Å", "Ga": "8 La at 3.36 Å", "N": "2 Mg at 2.16 Å (180° apart) and 4 La at 2.57 Å [NMg₂La₄ octahedron]"}, "shortest_distances_of_other_pairs_Å": {"Mg–Ga": 3.63}, "lowest_mixture_of_other_formulas": [{"formula": "LaMgGa", "space_group": "P-62m", "share_of_atoms": 0.6, "formation_energy_eV_per_atom": -0.548, "structure_is_from": "the Materials Project"}, {"formula": "LaN", "space_group": "I4mm", "share_of_atoms": 0.4, "formation_energy_eV_per_atom": -1.531, "structure_is_from": "our own calculations"}], "energy_above_that_mixture_meV_per_atom": 98}, "notes_on_the_results": {"notes": ["The formation energy is relative to double hcp La, hcp Mg, α-Ga and N₂ molecules.", "The LaN in the mixture lies 12 meV per atom below a measured form, which is in space group Fm-3m (COD 1537959).", "No lower state came from starting with parallel or opposed spins.", "It has no gap, as the valence and conduction bands overlap, by at least 0.63 eV."]}, "run_times": {"relaxation_and_ground_state": ["The learned potential PET-MAD, first guess at the structure, which DFT may not use (5 atoms): 14 s on 4 vCPUs (AMD EPYC).", "r²SCAN single point, 10 runs: from 7 s (5 atoms, 288 k-points, light settings) to 21 s (10 atoms, 144 k-points, spin-polarised, light settings) on 4 vCPUs (Intel Xeon), summing to 2.5 min.", "r²SCAN relaxation, 2 runs (5 atoms, 5 steps): 14 s (320 k-points) and 25 s (768 k-points) on 4 vCPUs (Intel Xeon).", "r²SCAN single point with band energies, 3 runs (5 atoms, 384 k-points): from 10 s (bands at 6 k-points) to 17 s (bands at 198 k-points) on 4 vCPUs (Intel Xeon), summing to 39 s.", "r²SCAN single point with band energies (5 atoms, 384 k-points, bands at 565 k-points): 12 s on 16 vCPUs (Intel Xeon).", "Together these used 19 vCPU-minutes."]}}